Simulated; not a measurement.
{"formula": "Hf3Fe2Zn3", "space_group": "P-62m", "property": "optical response and colour of a metal", "method": {"name": "r²SCAN", "program": "dft", "known_error": "In our tests on 21 metals, its reflectance near 633 nm missed the measured one by 4 percentage points in the median, but by 19 to 28 in copper, TiN and AuAl₂, and in an earlier test by 38 in VN."}, "notes": ["The spectrum is that of independent particles, without local fields or spin–orbit coupling. The free electrons' damping isn't calculated, but taken as 0.1 eV. The transitions between bands are smeared by 0.1 eV, and their lifetimes, which would smooth peaks and dips, are left out.", "A reflectance is a flat surface's at normal incidence, and the colour is that of its mirror reflection in daylight. They and ε are means over polarisations. The film is free-standing and has that mean ε, and the sunlight is AM1.5G. The sphere is far smaller than the wavelength, and a value for a range is a mean over photon energy.", "These are the figures of the magnetic order that is given, and can change much with that order. The plasma energy and colour can be far off if the moments are false.", "The lowest plasmon is taken as the first energy at which ε₁ rises through zero with an ε₂ under 2, or under 5 if that zero is sharp. The strongest peak of energy loss can lie far higher. Over 8 eV ε₁ often grazes zero, so the plasmon can be many eV wide, and another zero could have counted. Its energy hasn't been tested against measurement.", "The remaining notes are on the crystal's structure and ground state.", "r²SCAN puts the magnetic metals Cr, Fe and Co too low in energy beside many of their compounds, so one that has been made can seem unstable, most of all where that element is among its competing phases.", "r²SCAN can give a metal moments that are too large, or that the real one lacks, and can choose the wrong order."], "values": {"unscreened_plasma_energy_of_free_electrons_eV": 3.48, "least_unscreened_plasma_energy_over_polarisations_eV": 2.01, "polarisation_of_plasmon_and_onset": "along c", "lowest_plasmon_eV": 16.14, "interband_onset_eV": null, "reflectance_percent": {"450 nm": 54, "550 nm": 54, "633 nm": 59, "650 nm": 60}, "permittivity_at_633_nm": {"ε1": -4.6, "ε2": 22}, "interband_ε2": {"0.5 eV": 69, "0.75 eV": 45, "1 eV": 49, "1.25 eV": 39, "1.5 eV": 32, "2 eV": 20, "3 eV": 15, "5 eV": 7.1}, "plasmonic_quality_−ε1/ε2_at_633_nm": 0.21, "colour_CIELAB": {"L*": 79, "a*": 3, "b*": 1, "C*": 3}, "sunlight_absorbed_by_an_opaque_piece_percent": 39, "daylight_through_a_10_nm_film_percent": 23, "width_of_hyperbolic_range_eV": 0.0, "absorption_of_a_small_sphere_in_water_um2_per_um3": {"400 to 700 nm": 15, "700 to 1350 nm": 4.2}, "mean_interband_ε2_from_800_to_2500_nm": 44}, "structure": {"cell": {"a": 6.616, "c": 3.49}, "sites": [["Hf", "3f", 0.4094, 0, 0], ["Fe", "2d", "1/3", "2/3", 0.5], ["Zn", "3g", 0.7672, 0, 0.5]], "relaxed_in": "r²SCAN", "starting_structure": "a calculated one from the Alexandria database"}, "ground_state": {"method": "r²SCAN", "program": "dft", "energy_above_hull_meV_per_atom": 142, "magnetic_order": "ferromagnetic"}, "notes_on_the_results": {"notes": ["The free electrons' plasma energy is 3.48 eV (2.0 across c and 5.3 along c). The plasmon is given for light polarised along c, where the crystal conducts best. That polarisation's ε₁ first rises through zero at 2.07 eV, but with an ε₂ of 17 that is too damped to count as a plasmon. The lowest zero that is sharp, or has little loss, is the plasmon at 16.14 eV.", "For light polarised along c, the ε₂ of the transitions between bands is already over 1 at 0.3 eV, the lowest energy that is looked at, so no onset is given. A clear window, in which it stays under 1 just above the plasmon, is looked for only where the plasmon lies under 5 eV.", "At 633 nm, depending on the polarisation, it reflects 62% across c and 52% along c, a contrast of 10 points.", "The absorption of a small sphere of it in water has no strong, clear peak between 0.5 and 5 eV, but rises to 70 μm² per μm³ by 5 eV. The sphere's plasmon needs ε₁ near −3.5 and a small ε₂.", "From 0.3 eV, the lowest energy that is looked at, to 1.51 eV, ε₁ is negative for one polarisation and positive for another, and that is the widest of several such stretches. But to count as hyperbolic it has to be larger in size than ε₂ in both, and no such range is 0.05 eV wide. Within that stretch it comes nearest at 0.30 eV, where ε is 55 + 94i across c and −222 + 123i along c."]}, "run_times": {"this_property": ["r²SCAN single point with independent-particle optics (8 atoms, 896 k-points, 143 bands, k·p interpolation between the k-points, spin-polarised): 3.8 min on 4 vCPUs (AMD EPYC)."]}}